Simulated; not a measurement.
{"formula": "CaAl2Ge2O8", "space_group": "P-3", "property": "Seebeck coefficient against doping and temperature", "of": {"carriers": "holes"}, "method": {"name": "Boltzmann equation at a constant relaxation time, on HSE06's bands with spin–orbit coupling, as our own script fitted them to its levels and r²SCAN's", "program": "The DFT code and BoltzTraP2 26.3.1", "known_error": "In our only tests with gaps over 1 eV in r²SCAN, on three oxides and TiCoSb, whose gaps reach 2.2 eV, it fell short of all 14 measured coefficients, typically by a third."}, "notes": ["BoltzTraP2 interpolated the bands from 94 k-points that symmetry leaves distinct, and misses further points near the edges by about 1 meV.", "Each mass is that of one parabolic band with as many holes and the same conductivity or Seebeck coefficient.", "The values without an axis are for grains of all orientations side by side.", "While one sign of carrier conducts, the coefficient depends on how the relaxation time changes with energy, and not on its length. The second set of values has scattering in proportion to the density of states, which in doped crystals missed measurements by more, nearly always falling short, and sometimes had the wrong sign.", "Doping only moves the Fermi level in the static crystal's bands, which is crude at 10²¹ per cm³. Phonon drag and polarons are left out, and whether the crystal can be so doped or so heated isn't calculated.", "The remaining notes are on the crystal's structure and ground state.", "The gap in r²SCAN is typically 20 to 30% too narrow, by our tests."], "caution": "Some of these results are doubtful; see the notes after them.", "values": {"net_doping_per_cm3": [1e+18, 1e+19, 1e+20, 1e+21], "seebeck_coefficient_microvolt_per_K": {"300 K": [771, 573, 374, 175], "600 K": [818, 620, 422, 222], "900 K": [861, 662, 464, 267]}, "seebeck_coefficient_with_scattering_by_density_of_states_microvolt_per_K": {"300 K": [752, 554, 356, 160], "600 K": [824, 626, 428, 232], "900 K": [869, 671, 473, 277]}, "seebeck_coefficient_by_axis_microvolt_per_K": {"a": {"300 K": [763, 565, 366, 164], "600 K": [804, 606, 408, 207], "900 K": [838, 640, 441, 242]}, "c": {"300 K": [918, 720, 520, 313], "600 K": [909, 712, 513, 309], "900 K": [952, 754, 555, 356]}}, "conductivity_over_relaxation_time_1e18_per_ohm_m_s": {"300 K": [0.0029, 0.029, 0.29, 2.6], "600 K": [0.0018, 0.018, 0.18, 1.7], "900 K": [0.0014, 0.014, 0.14, 1.4]}, "conductivity_over_relaxation_time_by_axis_1e18_per_ohm_m_s": {"a": {"300 K": [0.0041, 0.041, 0.41, 3.6], "600 K": [0.0024, 0.024, 0.24, 2.2], "900 K": [0.0017, 0.017, 0.17, 1.6]}, "c": {"300 K": [0.00045, 0.0045, 0.045, 0.53], "600 K": [0.00073, 0.0073, 0.073, 0.76], "900 K": [0.00087, 0.0087, 0.087, 0.89]}}, "fermi_level_below_the_valence_band_top_eV": {"300 K": [-0.19, -0.13, -0.07, 0.0], "600 K": [-0.42, -0.3, -0.18, -0.05], "900 K": [-0.66, -0.48, -0.3, -0.11]}, "conductivity_mass_in_electron_masses": {"300 K": [9.8, 9.8, 9.8, 11], "600 K": [15, 15, 15, 17], "900 K": [19, 19, 20, 21]}, "seebeck_mass_in_electron_masses": {"300 K": [8.6, 8.6, 8.5, 7.7], "600 K": [6.2, 6.2, 6.2, 5.8], "900 K": [5.7, 5.7, 5.7, 5.6]}, "highest_power_factor_over_relaxation_time_1e10_W_per_m_K2_s": {"300 K": 8.0, "600 K": 8.4, "900 K": 9.8}, "doping_at_that_power_factor_per_cm3": {"300 K": 8e+20, "600 K": 1e+21, "900 K": 1e+21}, "seebeck_coefficient_at_that_power_factor_microvolt_per_K": {"300 K": 191, "600 K": 222, "900 K": 267}, "gap_of_these_bands_eV": 5.67}, "structure": {"cell": {"a": 5.232, "c": 7.496}, "sites": [["Ca", "1a", 0, 0, 0], ["Al", "2d", "1/3", "2/3", 0.2737], ["Ge", "2d", "1/3", "2/3", 0.727], ["O", "2d", "1/3", "2/3", 0.5005], ["O", "6g", 0.0009, 0.3747, 0.8121]], "relaxed_in": "r²SCAN", "starting_structure": "a calculated one, made by putting other elements into a structure from the Materials Project or the Crystallography Open Database and relaxing it with the learned potential PET-OMat"}, "ground_state": {"method": "r²SCAN", "program": "dft", "energy_above_hull_meV_per_atom": 42, "magnetic_order": "none"}, "notes_on_the_results": {"notes": ["The holes are so heavy that they may hop rather than move in bands, which the calculation assumes.", "The bands are r²SCAN's, corrected by a fit to HSE06's own levels at 46 k-points. Near the edges the fit misses a point that is left out of it by about 1 meV, on average.", "The bands have a gap of 5.67 eV, against a gap of 4.50 eV in r²SCAN with spin–orbit coupling.", "Within 0.3 eV of their top, the valence bands have maxima at a point near k = (0.67, −0.33, 0.4) (2 valleys) and at Γ (one valley, 0.12 eV lower). Here k is in the reciprocal axes of the conventional cell. Valleys with a barrier of under 15 meV between them count as one.", "The highest power factor is sought among the dopings of 10¹⁷ to 10²¹ per cm³ that give the coefficient the carriers' own sign, and leave the Fermi level within 0.5 eV of the gap. At 600 and 900 K it is still rising at one of those limits."]}, "run_times": {"this_property": ["r²SCAN+SOC single point with band energies, 4 runs (13 atoms, 48 k-points): from 10 s (bands at 38 k-points) to 30 s (bands at 68 k-points) on 16 vCPUs (Intel Xeon), summing to 65 s.", "Gaussian-process model of a hybrid's correction to the bands, 3 runs: 1 to 2 s each on 4 vCPUs (AMD EPYC), summing to 4 s.", "HSE06+SOC single point with band energies, 2 runs (13 atoms, 24 k-points, light settings): 3.3 min (bands at 17 k-points) and 3.8 min (bands at 21 k-points) on 16 vCPUs (Intel Xeon).", "BoltzTraP2, band interpolation and Boltzmann transport (13 atoms, 9 bands, 94 irreducible k-points): 6 s on 4 vCPUs (AMD EPYC).", "BoltzTraP2, band interpolation and search for valleys (13 atoms, 9 bands, 94 irreducible k-points): 3 s on 4 vCPUs (AMD EPYC).", "Together these used 2.2 vCPU-hours."]}}